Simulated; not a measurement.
{"formula": "Mg4Pt15Al", "space_group": "P4/mmm", "property": "electric field gradients and quadrupole couplings", "method": {"name": "r²SCAN", "program": "dft", "known_error": "These runs use's own PAW data, which differ from the ground state's."}, "notes": ["The gradients are for atoms at rest. Vzz is the tensor's principal value of largest size. A coupling is the size of eQVzz/h, for the isotope's tabulated quadrupole moment Q (Stone, IAEA, INDC(NDS)-0833, 2021). A site's number counts its element's sites in the structure's order.", "Spin–orbit coupling is left out, which can move the gradients at and beside Pt. In our tests it moved some heavy elements' by next to nothing, and Bi's in Bi₂Se₃ by over half."], "caution": "Some of these results are doubtful; see the notes after them.", "structure": {"cell": {"a": 3.921, "c": 19.593}, "sites": [["Mg", "2g", 0, 0, 0.1988], ["Mg", "2g", 0, 0, 0.3994], ["Pt", "1c", 0.5, 0.5, 0], ["Pt", "2e", 0, 0.5, 0.5], ["Pt", "2h", 0.5, 0.5, 0.1984], ["Pt", "2h", 0.5, 0.5, 0.3996], ["Pt", "4i", 0, 0.5, 0.0973], ["Pt", "4i", 0, 0.5, 0.2992], ["Al", "1a", 0, 0, 0]], "relaxed_in": "r²SCAN", "starting_structure": "a guess, made by putting other elements into another crystal's structure, and relaxing or resizing it with learned potentials"}, "values": {"sites": {"Mg1": {"Vzz_1e21_V_per_m2": 0.1, "asymmetry": 0.0, "isotope": "25Mg", "quadrupole_coupling_size_MHz": 0.502, "highest_NQR_line_MHz": 0.151}, "Mg2": {"Vzz_1e21_V_per_m2": 0.02}, "Pt1": {"Vzz_1e21_V_per_m2": -7.89, "asymmetry": 0.0, "Vzz_axis": "along c"}, "Pt2": {"Vzz_1e21_V_per_m2": -7.49, "asymmetry": 0.08, "Vzz_axis": "at right angles to c"}, "Pt3": {"Vzz_1e21_V_per_m2": -7.47, "asymmetry": 0.0, "Vzz_axis": "along c"}, "Pt4": {"Vzz_1e21_V_per_m2": -7.21, "asymmetry": 0.0, "Vzz_axis": "along c"}, "Pt5": {"Vzz_1e21_V_per_m2": -8.07, "asymmetry": 0.05, "Vzz_axis": "at right angles to c"}, "Pt6": {"Vzz_1e21_V_per_m2": -6.98, "asymmetry": 0.13, "Vzz_axis": "at right angles to c"}, "Al": {"Vzz_1e21_V_per_m2": -0.24, "asymmetry": 0.0, "isotope": "27Al", "quadrupole_coupling_size_MHz": 0.862, "highest_NQR_line_MHz": 0.259}}}, "ground_state": {"method": "r²SCAN", "program": "dft", "energy_above_hull_meV_per_atom": 4, "magnetic_order": "none"}, "notes_on_the_results": {"notes": ["By Löwdin's projections in the DFT code, Pt1's d orbitals hold 8.96 electrons, and dxy + dx²−y² − (dxz + dyz)/2 − dz² is +0.05, with z along the axis of Vzz; Pt2's d orbitals hold 9.09 electrons, and dxy + dx²−y² − (dxz + dyz)/2 − dz² is +0.14, with z along the axis of Vzz; Pt5's d orbitals hold 9.02 electrons, and dxy + dx²−y² − (dxz + dyz)/2 − dz² is +0.10, with z along the axis of Vzz. These counts move charge from anions to cations, so they compare only between sites with like neighbours, and to about 0.03 electron. A positive imbalance makes Vzz more positive, but uneven p orbitals, which aren't counted, often outweigh it.", "The gradient at Pt1, Pt2, Pt3, Pt4, Pt5 and Pt6 is what is left of large parts that cancel.", "At Mg1, Mg2 and Al, a coarser mesh of k-points may change the gradient by up to a quarter, or by 0.04 × 10²¹ V/m² where it is small.", "We haven't compared a gradient at Pt1, Pt2, Pt3, Pt4, Pt5 and Pt6 with measurement, so the known error doesn't cover it.", "At Mg2 the asymmetry comes out as 0.00, and 25Mg's coupling and highest NQR line as 0.113 and 0.034 MHz. Only Vzz is given as a value, and it shows only that the gradient is near zero, since in a metal so small a one may be mostly the k-mesh's noise."]}, "run_times": {"this_property": ["r²SCAN single point with electric field gradients (20 atoms, 676 k-points): 2.1 min on 4 vCPUs (Intel Xeon).", "r²SCAN single point with electric field gradients on a coarser k-mesh as a check (20 atoms, 324 k-points): 34 s on 4 vCPUs (AMD EPYC).", "r²SCAN single point (20 atoms, 864 k-points): 52 s on 16 vCPUs (Intel Xeon).", "Together these used 25 vCPU-minutes."]}}